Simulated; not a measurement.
{"material": "Pm-3m FeRh(100) on Fdd2 Ba₃P₄(100)", "family": "metals on semiconductors and insulators", "design": {"substrate": "Ba3P4", "film": "FeRh", "fit": 1}, "method": "One abrupt interface between two stoichiometric slabs in vacuum, at 0 K, with the film strained to the substrate. Indices are on the axes of each space group's standard setting. Each crystal was relaxed beforehand in r²SCAN+rVV10 in VASP. The learned potential PET-MAD ranked its faces and endings, and with D3 chose the arrangement, and but for magnetic metals and some other magnets set the film's thinning and inner displacements and each slab's far face, which DFT holds as they are. r²SCAN+rVV10 in our DFT code (PAW, 480 eV, dipole correction) relaxed up to 6 Å on each side of the interface, and the same atoms of each slab alone, for up to three pairs of endings. The values are those of the pair with the highest work of separation less the cost of its two cuts, which is the potential's less what the bare slabs gain in DFT. Band edges are those of the unstrained bulk crystals in HSE06, plus any spin–orbit shift from r²SCAN in VASP, lined up by the atoms' potentials in each slab's middle, and followed to the interface along any field there.", "check_against_measurements": {"summary": "The barriers were compared with published measurements on 249 pairs, whatever face was measured and with a pair's two barriers related by its measured gap, and were 0.45 eV off for electrons and 0.53 for holes (root mean square), with the largest misses on wide gaps. Their differences between two substrates under one metal beat predicting none, though for electrons only narrowly without the gaps of over 5 eV, but those between two metals on one substrate didn't: they were 0.44 eV off against 0.38, though 70% of those measured at 0.2 eV or more had the right sign. The works were compared with those of 62 pairs, mostly from liquid drops on ceramics or glass and then raised by 28% (the median by which the solid metals' calculated surface energies exceed their liquids' measured surface tensions), and were 0.76 J/m² too high on average, most of all on nitrides, SiC and diamond, and their differences were worse than predicting none (1.04 against 0.54 J/m²). The dipole is unchecked. Where two metals' barriers were calculated to differ by 0.65 eV or more, the measured difference was typically a third of that, so a ranking of metals is the calculation's, and may not hold in real contacts. The 25 electron barriers that were calculated at 0.6 eV or less, with 1.5 eV or more for holes, were 0.5 eV too low on average. About a fifth of the library was added after this comparison: most of its magnets, ordered alloys and semimetals, every crystal of over 24 atoms, and those with Pr, Nd or a noble gas. Eleven electron barriers with those metals, seven of them Cr's, were then 0.77 eV off, or 0.43 without Cr on BN, which was 2.2 eV too low. Three more were stopped unfinished.", "properties": {"electron barrier": {"bar": "missed, with an error in a change of substrate of 0.63 eV, against a bar of 0.40 and 1.31 for predicting no change", "least_change_taken_as_resolved": "0.65 eV"}, "hole barrier": {"bar": "missed, with an error in a change of substrate of 0.80 eV, against a bar of 0.40 and 1.71 for predicting no change", "least_change_taken_as_resolved": "0.8 eV"}}, "failed": {"a barrier's change between two metals on one substrate": "an error of 0.44 eV, against a bar of 0.40 and 0.38 for predicting no change", "work of separation": "an error in a change of 1.04 J/m², against a bar of 0.45 and 0.54 for predicting no change"}}, "known_limit": "Against measurements of liquid metals on crystals with a gap, this method's works of separation did worse than predicting no change. They are those of ideal, clean faces, and can be many times the measured ones, above all on diamond, SiC and nitrides. Our DFT code often warns that a k-mesh, which is shifted off Γ, lacks the crystal's symmetry. For 107 bulk crystals with that warning, the HSE06 gaps were within 0.1 eV of VASP's. Its effect on the slabs is untested.", "warnings": ["r²SCAN often makes a magnetic metal's moments too large, as it may FeRh's.", "Nothing tests how far the two crystals would react in time, or whether this interface could be grown. Other faces, endings or oxygen contents can give very different values."], "caution": "Some of these results are doubtful; see the notes after them.", "substrate": {"formula": "Ba3P4", "space_group": "Fdd2", "lattice_lengths_A": [14.824, 18.217, 6.184], "face": "(100)", "cells_in_the_ending": 1, "outer_planes_before_relaxing": "P, P at 1.1 Å, Ba₃ at 2.3 Å (the cut goes through a plane of P₂, and leaves it partly filled, with P)", "on_the_relaxed_bare_face": "each element's outermost atom lies at a depth of 0.0 Å for P and 0.8 Å for Ba", "hse06_gap_eV": 1.07, "r2scan_rvv10_gap_without_spin_orbit_coupling_eV": 0.64, "spin_orbit_coupling_included": true, "bare_ionisation_energy_eV": 4.15, "bare_electron_affinity_eV": 3.08}, "film": {"formula": "FeRh", "space_group": "Pm-3m", "lattice_lengths_A": [2.984, 2.984, 2.984], "face": "(100)", "cells_in_the_ending": 1, "outer_planes_before_relaxing": "Rh, Fe at 1.5 Å, Rh at 3.0 Å", "on_the_relaxed_bare_face": "each element's outermost atom lies at a depth of 0.0 Å for Rh and 1.2 Å for Fe", "note": "The lattice lengths are the unstrained crystal's, and the bare levels the strained film's.", "bare_work_function_eV": 4.29}, "fit": "6 cells of FeRh(100) on 1 of Ba₃P₄(100), with [001] along [001], in 56.3 Å² and 90 atoms; the film is strained by +3.6% and +1.7% in the plane and −2.9% along its normal", "values": {"electron_barrier_eV": 0.53, "hole_barrier_eV": 0.54, "work_of_separation_J_per_m2": 2.84, "shortest_distance_across_A": 2.33, "interface_dipole_eV": 0.68}, "standard_errors": {}, "definitions": {"electron_barrier_eV": "The substrate's conduction edge less the Fermi level.", "hole_barrier_eV": "The Fermi level less the substrate's valence edge.", "work_of_separation_J_per_m2": "The energy to part the interface into two relaxed slabs, with the film still strained.", "shortest_distance_across_A": "The shortest distance between an atom of the substrate and one of the film.", "interface_dipole_eV": "How far joining raises the film's levels against the substrate's, from where a common vacuum level puts them."}, "search": ["the learned potential PET-MAD, with D3's dispersion, relaxed 32 placings of 2 pairs of endings, and has a work of separation of 3.02 J/m² for this one", "Ba₃P₄ ends, before relaxing and in one cell of its face, in P, P at 1.1 Å, Ba₃ at 2.3 Å (the cut goes through a plane of P₂, and leaves it partly filled, with P)", "FeRh ends, before relaxing and in one cell of its face, in Rh, Fe at 1.5 Å, Rh at 3.0 Å", "the potential has no spin, and was given V in place of Fe", "in the search, magnetic FeRh kept its bulk's structure throughout"], "other_endings": ["in the same DFT with FeRh ending in Fe, Rh at 1.5 Å, Fe at 3.0 Å, which ranks 0.85 J/m² behind: electron barrier 0.63 eV, hole barrier 0.44 eV, dipole −0.02 eV and work of separation 2.00 J/m², with a bare work function of 3.68 eV for FeRh and Fe–P nearest across (its joined cell's furthest atom, of P, moved 2.40 Å; less sure, for a field in a slab, states deep in a bare slab's gap, a rearranged joined cell, a rearranged bare slab and the start of a reaction or of mixing)"], "bonding": "shortest distance across 2.33 Å (Rh–P, the film's atom first); contacts within 1.17 times their covalent radii and 0.7 Å of both atoms' shortest: Rh–P 14.2 per nm² at 2.33–2.45 Å, Fe–P 3.6 per nm² at 2.39–2.73 Å, Fe–Ba 5.3 per nm² at 3.92–4.02 Å", "magnetism": ["bulk FeRh is ferromagnetic, with 3.4 µB on Fe and 1.1 µB on Rh and 4.4 µB for each formula unit, which came lowest from 4 collinear starts in VASP's r²SCAN before it was relaxed, by 55 meV for each magnetic atom; longer and non-collinear orders weren't tried, and the real crystal's may differ", "in our DFT code's spheres, which differ from VASP's, its magnetic atoms nearest the interface have 3.1 to 3.5 µB on Fe, against 3.4 µB on Fe at the bare face; inside the slab they have 3.4 to 3.5 µB on Fe", "with spins started as in the bulk, the joined cell has 102.7 µB, and its parts 107.5"], "moments_of_the_structures_atoms_bohr_magnetons": [-0.0, -0.0, -0.0, 0.0, 0.0, 0.0, -0.0, -0.0, 0.0, -0.0, 0.0, 0.0, -0.0, -0.0, -0.0, 0.0, 0.0, 0.0, 0.0, 0.0, -0.0, -0.0, 0.0, -0.0, 0.0, 0.0, -0.0, -0.0, -0.0, -0.0, -0.0, -0.0, -0.0, 0.0, -0.0, -0.01, -0.01, -0.02, -0.01, -0.02, -0.02, -0.04, 3.43, 1.03, 3.45, 1.09, 3.45, 1.08, 3.46, 0.61, 3.43, 1.03, 3.45, 1.08, 3.47, 1.08, 3.42, 0.62, 3.44, 1.03, 3.43, 1.08, 3.46, 1.08, 3.48, 0.48, 3.46, 1.03, 3.44, 1.08, 3.45, 1.08, 3.14, 0.47, 3.42, 1.03, 3.42, 1.09, 3.45, 1.09, 3.37, 0.68, 3.45, 1.03, 3.44, 1.09, 3.46, 1.09, 3.47, 0.66], "structure": {"cell_A": [[6.184, 0.0, 0.0], [3.092, 9.109, 0.0], [0.0, 0.0, 48.0]], "symbols": "P P Ba Ba Ba P P P P Ba Ba Ba P P P P Ba Ba Ba P P P P Ba Ba Ba P P P P Ba Ba Ba P P P P Ba Ba Ba P P Fe Rh Fe Rh Fe Rh Fe Rh Fe Rh Fe Rh Fe Rh Fe Rh Fe Rh Fe Rh Fe Rh Fe Rh Fe Rh Fe Rh Fe Rh Fe Rh Fe Rh Fe Rh Fe Rh Fe Rh Fe Rh Fe Rh Fe Rh Fe Rh", "substrate_atoms": 42, "positions_from_the_learned_potential_A": [[4.9, 2.94, 7.26], [5.08, 4.74, 8.4], [5.09, 7.51, 9.49], [2.02, 3.93, 8.59], [4.99, 1.71, 9.95], [4.45, 4.7, 10.67], [1.82, 1.35, 10.8], [2.81, 6.13, 11.18], [3.12, 0.0, 12.01], [6.24, 5.98, 13.02], [0.0, 0.0, 13.11], [3.15, 3.08, 13.19], [6.15, 9.05, 14.27], [6.31, 3.16, 14.55], [4.77, 7.72, 15.38], [7.69, 4.5, 15.66], [7.78, 7.63, 16.74], [4.64, 4.55, 16.82], [1.6, 1.48, 16.9], [7.69, 4.61, 17.97], [4.77, 1.39, 18.25], [6.31, 5.95, 19.09], [6.15, 0.06, 19.37], [3.15, 6.03, 20.45], [3.1, 0.0, 20.52], [6.24, 3.08, 20.6], [9.24, 9.05, 21.68], [3.22, 3.16, 21.96], [7.86, 7.72, 22.79], [4.6, 4.5, 23.08], [4.71, 7.68, 24.13], [7.69, 4.57, 24.2], [4.68, 1.49, 24.35], [4.56, 4.67, 25.37], [1.64, 1.44, 25.72], [3.17, 6.04, 26.37], [2.98, 0.15, 26.9], [6.08, 6.13, 27.94], [9.17, 9.09, 27.97], [3.02, 3.23, 28.01], [2.93, 0.2, 29.34], [2.96, 6.17, 29.57], [2.96, 3.16, 40.74], [4.5, 4.68, 39.29], [2.96, 3.16, 37.84], [4.5, 4.68, 36.39], [2.96, 3.16, 34.94], [4.5, 4.68, 33.49], [2.96, 3.16, 32.05], [4.5, 4.68, 30.6], [6.05, 3.16, 40.74], [7.59, 4.68, 39.29], [6.05, 3.16, 37.84], [7.59, 4.68, 36.39], [6.05, 3.16, 34.94], [7.59, 4.68, 33.49], [6.05, 3.16, 32.05], [7.59, 4.68, 30.6], [6.05, 6.2, 40.74], [7.59, 7.72, 39.29], [6.05, 6.2, 37.84], [7.59, 7.72, 36.39], [6.05, 6.2, 34.94], [7.59, 7.72, 33.49], [6.05, 6.2, 32.05], [7.59, 7.72, 30.6], [2.96, 6.2, 40.74], [4.5, 7.72, 39.29], [2.96, 6.2, 37.84], [4.5, 7.72, 36.39], [2.96, 6.2, 34.94], [4.5, 7.72, 33.49], [2.96, 6.2, 32.05], [4.5, 7.72, 30.6], [2.96, 0.13, 40.74], [4.5, 1.65, 39.29], [2.96, 0.13, 37.84], [4.5, 1.65, 36.39], [2.96, 0.13, 34.94], [4.5, 1.65, 33.49], [2.96, 0.13, 32.05], [4.5, 1.65, 30.6], [6.05, 0.13, 40.74], [1.41, 1.65, 39.29], [6.05, 0.13, 37.84], [1.41, 1.65, 36.39], [6.05, 0.13, 34.94], [1.41, 1.65, 33.49], [6.05, 0.13, 32.05], [1.41, 1.65, 30.6]], "relaxed_positions_A": [[4.9, 2.94, 7.26], [5.08, 4.74, 8.4], [5.09, 7.51, 9.49], [2.02, 3.93, 8.59], [4.99, 1.71, 9.95], [4.45, 4.7, 10.67], [1.82, 1.35, 10.8], [2.81, 6.13, 11.18], [3.12, 0.0, 12.01], [6.24, 5.98, 13.02], [0.0, 0.0, 13.11], [3.15, 3.08, 13.19], [6.15, 9.05, 14.27], [6.31, 3.16, 14.55], [4.77, 7.72, 15.38], [7.69, 4.5, 15.66], [7.78, 7.63, 16.74], [4.64, 4.55, 16.82], [1.6, 1.48, 16.9], [7.69, 4.61, 17.97], [4.77, 1.39, 18.25], [6.31, 5.95, 19.09], [6.15, 0.06, 19.37], [3.15, 6.03, 20.45], [3.1, 0.0, 20.52], [6.24, 3.08, 20.6], [9.24, 9.05, 21.68], [3.22, 3.16, 21.96], [7.86, 7.72, 22.79], [4.6, 4.5, 23.08], [4.7, 7.67, 24.17], [7.71, 4.55, 24.22], [4.66, 1.49, 24.35], [4.58, 4.67, 25.39], [1.65, 1.45, 25.7], [3.15, 6.02, 26.42], [3.02, 0.13, 26.84], [6.1, 6.07, 27.97], [9.22, 9.07, 27.96], [3.07, 3.18, 28.04], [2.97, 0.13, 29.37], [3.0, 6.17, 29.73], [2.99, 3.12, 40.73], [4.53, 4.64, 39.28], [2.99, 3.12, 37.83], [4.53, 4.64, 36.39], [2.99, 3.12, 34.92], [4.56, 4.61, 33.49], [2.99, 3.1, 31.96], [4.52, 4.67, 30.66], [6.08, 3.12, 40.73], [7.63, 4.64, 39.28], [6.08, 3.12, 37.83], [7.63, 4.64, 36.39], [6.08, 3.12, 34.93], [7.61, 4.6, 33.49], [6.08, 3.08, 31.89], [7.66, 4.66, 30.65], [6.08, 6.16, 40.73], [7.63, 7.67, 39.28], [6.08, 6.16, 37.83], [7.63, 7.67, 36.39], [6.08, 6.15, 34.92], [7.62, 7.69, 33.5], [6.09, 6.14, 31.99], [7.56, 7.71, 30.56], [2.99, 6.16, 40.73], [4.53, 7.67, 39.28], [2.99, 6.16, 37.83], [4.53, 7.67, 36.39], [2.99, 6.14, 34.89], [4.54, 7.69, 33.5], [2.98, 6.19, 32.12], [4.59, 7.71, 30.59], [2.99, 0.08, 40.73], [4.53, 1.6, 39.28], [2.99, 0.08, 37.83], [4.53, 1.6, 36.39], [2.99, 0.1, 34.94], [4.56, 1.61, 33.5], [2.99, 0.09, 32.1], [4.46, 1.52, 30.62], [6.08, 0.08, 40.73], [1.44, 1.6, 39.28], [6.08, 0.08, 37.83], [1.44, 1.6, 36.39], [6.08, 0.08, 34.93], [1.42, 1.61, 33.5], [6.08, 0.1, 31.95], [1.52, 1.52, 30.61]], "largest_force_eV_per_A": 0.066}, "notes_on_the_results": {"warnings": ["The slab of Ba₃P₄ carries a field, by which its levels are put 0.29 eV higher at the interface than in its middle. The values are less sure for that.", "Alone, the slab of Ba₃P₄ has states deep in its gap, as a face that isn't fully reconstructed does. Its bare levels, the dipole and the work may therefore be far from a real surface's, and so may the line-up where the crystals hardly bond.", "Real FeRh is ferromagnetic only above about 370 K, and an antiferromagnet below that (Barton et al., Sci. Rep. 7, 44397).", "The joined cell has rearranged, moving an atom of P in Ba₃P₄ by 2.4 Å, and another search could end elsewhere.", "The crystals have begun to react or mix, and the values include that. These atoms have lost at least half of their shortest bonds to their own crystal, and are bonded to the other: 1 P of Ba₃P₄ (from P to Rh).", "Alone, the slab of Ba₃P₄ has rearranged, moving an atom of P by 2.9 Å. Its bare levels are that slab's, and the work is measured against it."]}, "run_times": ["structure search with the learned potential PET-MAD and D3 (90 atoms): 89 s on 16 vCPUs (AMD EPYC).", "r²SCAN+rVV10 potentials and edges of a bulk crystal in our DFT code (14 atoms): 18 s on 16 vCPUs (Intel Xeon).", "HSE06 band edges of a bulk crystal in our DFT code (14 atoms): 19 s on 16 vCPUs (AMD EPYC).", "r²SCAN+rVV10 relaxation of a slab in our DFT code, 6 runs (42 to 90 atoms): 77 to 7,748 s each on 16 vCPUs (Intel Xeon).", "r²SCAN+rVV10 single point of a slab in our DFT code, 2 runs (90 atoms): 270 to 1,629 s each on 60 vCPUs (AMD EPYC, Intel Xeon).", "r²SCAN+rVV10 single point of a slab in our DFT code, 3 runs (42 to 48 atoms): 137 to 1,294 s each on 16 vCPUs (Intel Xeon)."]}